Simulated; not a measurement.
{"formula": "Y2Ni12As7", "space_group": "P-6", "property": "relaxed structure and formation energy", "method": {"name": "r²SCAN", "program": "dft", "known_error": "On compounds other than oxides and halides in our tests, it missed measured formation enthalpies by 0.06 eV per atom and volumes by 1.6% on average. Its competing phases and elements may have used any of our builds. Put on one zero, their energies agreed within 0.13 meV per atom in nine of ten, but about one magnetic run in fifty ended in another state."}, "notes": ["A learned potential took the relaxation's first steps, and DFT finished it. No distortion of lower symmetry was looked for, except any that an order of spins or orbitals brings, so the crystal may be unstable against one.", "The hull is built from a list of measured and predicted phases of these elements, in the same method. Most of those were relaxed by a learned potential and then loosely by DFT, which in a few left the potential's cell as it was.", "In our tests the cohesive energies of 22 transition metals missed by 0.4 eV per atom on average, and a compound carries its elements' errors in proportion.", "The states at the Fermi level are averaged over about 0.1 eV.", "A label such as Y1 counts that element's sites, in the structure's order.", "The formation energy is relative to hcp Y (ferromagnetic in r²SCAN, unlike the real metal; the moments lower that metal by about 40 meV per Y atom), ferromagnetic fcc Ni and black As (not its usual form).", "Our list of phases has no other structure of this formula, so none was compared."], "values": {"formation_energy_eV_per_atom": -0.554, "energy_above_hull_meV_per_atom": 0, "cohesive_energy_eV_per_atom": 4.56, "band_gap_eV": 0.0, "states_at_fermi_level_per_eV_per_atom": 0.51, "unenhanced_sommerfeld_coefficient_mJ_per_K2_per_mol_of_atoms": 1.21, "density_g_per_cm3": 8.2, "volume_Å3_per_atom": 13.56, "magnetic_order": "none", "dimensions_of_bonding": 3, "is_polar": false, "nearest_neighbours_Å": {"Ni–As": 2.25, "Y–As": 2.96}, "neighbours": {"Y1": "6 As at 2.97 Å and 12 Ni (6 at 3.11, 3 at 3.12 and 3 at 3.27 Å) [YAs₆ trigonal prism; 3 more As at 3.87 Å]", "Y2": "6 As at 2.96 Å and 9 Ni (6 at 3.05 and 3 at 3.21 Å) [YAs₆ trigonal prism; 3 more As at 3.81 Å]", "Ni1 and Ni3": "4 As at 2.31 to 2.41 Å, 5 Ni at 2.53 to 2.99 Å and 3 Y at 3.05 to 3.27 Å [NiAs₄ tetrahedron, angles 106 to 115°]", "Ni2": "4 As (1 at 2.25, 1 at 2.31 and 2 at 2.38 Å), 7 Ni (1 at 2.53, 2 at 2.65 and 4 at 2.78 Å) and 1 Y at 3.12 Å [NiAs₄ tetrahedron, angles 95 to 114°]", "Ni4": "5 As (1 at 2.41, 2 at 2.54 and 2 at 2.63 Å) and 9 Ni at 2.66 to 2.99 Å", "As1": "9 Ni (3 at 2.25 and 6 at 2.54 Å)", "As2": "7 Ni at 2.31 to 2.63 Å and 2 Y at 2.96 Å", "As3": "7 Ni (1 at 2.34, 4 at 2.38 and 2 at 2.41 Å) and 2 Y at 2.97 Å"}, "shortest_distances_of_other_pairs_Å": {"Y–Y": 3.81}, "lowest_mixture_of_other_formulas": [{"formula": "Y6Ni20As13", "space_group": "P-6", "share_of_atoms": 0.619, "formation_energy_eV_per_atom": -0.731, "structure_is_by_analogy": true}, {"formula": "Ni12As5", "space_group": "I4/m", "share_of_atoms": 0.263, "formation_energy_eV_per_atom": -0.224, "structure_is_by_analogy": true}, {"formula": "Ni11As8", "space_group": "P4_12_12", "share_of_atoms": 0.118, "formation_energy_eV_per_atom": -0.309, "structure_is_from": "the Materials Project"}], "energy_above_that_mixture_meV_per_atom": -6}, "structure": {"cell": {"a": 9.289, "c": 3.81}, "sites": [["Y", "1a", 0, 0, 0], ["Y", "1d", "1/3", "2/3", 0.5], ["Ni", "3j", 0.1028, 0.3915, 0], ["Ni", "3j", 0.3878, 0.2053, 0], ["Ni", "3k", 0.0432, 0.7593, 0.5], ["Ni", "3k", 0.5528, 0.124, 0.5], ["As", "1e", "2/3", "1/3", 0], ["As", "3j", 0.0713, 0.6233, 0], ["As", "3k", 0.2612, 0.0356, 0.5]], "relaxed_in": "r²SCAN", "before_relaxation": {"source": "a calculated one from the Materials Project", "space_group": "P-6", "cell": {"a": 9.353, "c": 3.824}, "sites": [["Y", "1a", 0, 0, 0], ["Y", "1d", "1/3", "2/3", 0.5], ["Ni", "3j", 0.1028, 0.3885, 0], ["Ni", "3j", 0.3877, 0.2069, 0], ["Ni", "3k", 0.0457, 0.7594, 0.5], ["Ni", "3k", 0.5513, 0.1224, 0.5], ["As", "1e", "2/3", "1/3", 0], ["As", "3j", 0.071, 0.6207, 0], ["As", "3k", 0.2605, 0.0375, 0.5]]}}, "notes_on_the_results": {"notes": ["Through its 6 As, each Y shares faces with 2 Y, edges with 12 Ni, and corners with 18 Ni. Through their 4 As, Ni1 and Ni3 each share edges with 3 Y and 5 Ni, and corners with 2 Y and 14 Ni (Ni–As–Ni 106 to 148°). Through its 4 As, Ni2 shares edges with 1 Y and 7 Ni, and corners with 4 Y and 12 Ni (Ni–As–Ni 107 to 148°). Through its 5 As, Ni4 shares edges with 1 Y and 11 Ni, and corners with 4 Y and 12 Ni (Ni–As–Ni 107 to 141°).", "The relaxed crystal is itself among the listed phases, one from the Materials Project, and the Materials Project or the COD lists a sample in its space group.", "No lower state came from starting with parallel or opposed spins."]}, "run_times": {"relaxation_and_ground_state": ["r²SCAN single point, 3 runs (21 atoms): from 32 s (144 k-points, light settings) to 67 s (54 k-points, spin-polarised) on 4 vCPUs (AMD EPYC), summing to 2.3 min.", "r²SCAN single point, 14 runs: from 21 s (21 atoms, 144 k-points, spin-polarised, light settings) to 78 s (42 atoms, 80 k-points, spin-polarised, light settings) on 16 vCPUs, summing to 7.2 min.", "r²SCAN relaxation (21 atoms, 160 k-points, 5 steps): 33 s on 16 vCPUs (AMD EPYC).", "r²SCAN single point with band energies (21 atoms, 250 k-points, bands at 113 k-points): 41 s on 16 vCPUs (AMD EPYC).", "Together these used 2.4 vCPU-hours."]}}